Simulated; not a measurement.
{"material": "Pbcn W₂C(010) on Fd-3m YNi₂(110)", "family": "joints between two conductors", "design": {"substrate": "YNi2", "film": "W2C", "fit": 1}, "method": "One abrupt interface between two stoichiometric slabs in vacuum, at 0 K, with the film strained to the substrate. Indices are on the axes of each space group's standard setting. Each crystal was relaxed beforehand in r²SCAN+rVV10 in VASP. The learned potential PET-MAD ranked its faces and endings, and with D3 chose the arrangement, and but for magnetic metals and some other magnets set the film's thinning and inner displacements and each slab's far face, which DFT holds as they are. r²SCAN+rVV10 in our DFT code (PAW, 480 eV, dipole correction) relaxed up to 6 Å on each side of the interface, and the same atoms of each slab alone, for up to three pairs of endings. The values are those of the pair with the highest work of separation less the cost of its two cuts, which is the potential's less what the bare slabs gain in DFT.", "check_against_measurements": {"summary": "The works were compared with published values for 30 pairs. The 6 pairs of solid elements, whose values rest on estimated surface energies, were 0.27 J/m² off (root mean square), but the 24 of a metal on a carbide, nitride or boride, mostly measured as liquid drops and then raised by 28% (the median by which the solid metals' calculated surface energies exceed their liquids' measured surface tensions), were 1.3 J/m² too high on average, and their differences hardly beat predicting none (1.15 against 1.26 J/m²). The work functions of 41 faces, nearly all of elements, were 0.31 eV off, and 0.11 eV too low on average. Works between other compounds, and the distance, are unchecked. About a fifth of the library was added after this comparison: most of its magnets, ordered alloys and semimetals, every crystal of over 24 atoms, and those with Pr, Nd or a noble gas.", "properties": {"work of separation": {"bar": "missed, with an error in a change of 1.18 J/m², against a bar of 0.45 and 1.44 for predicting no change", "least_change_taken_as_resolved": "1.45 J/m²"}, "contact potential": {"bar": "missed, with an error in a change of 0.41 eV, against a bar of 0.30 and 0.82 for predicting no change", "least_change_taken_as_resolved": "0.45 eV"}}}, "warnings": ["Nothing tests whether the two crystals would react, or whether this interface could be grown. Other faces, endings or oxygen contents can give very different values."], "caution": "Some of these results are doubtful; see the notes after them.", "substrate": {"formula": "YNi2", "space_group": "Fd-3m", "lattice_lengths_A": [7.101, 7.101, 7.101], "face": "(110)", "cells_in_the_ending": 1, "outer_planes_before_relaxing": "Ni₂, Y₂Ni₂ at 1.3 Å, Ni₂ at 2.5 Å", "bare_work_function_eV": 4.06}, "film": {"formula": "W2C", "space_group": "Pbcn", "lattice_lengths_A": [4.705, 6.063, 5.194], "face": "(010)", "cells_in_the_ending": 1, "outer_planes_before_relaxing": "W₂C, W₂C at 1.6 Å", "note": "The lattice lengths are the unstrained crystal's, and the bare levels the strained film's.", "bare_work_function_eV": 4.75}, "fit": "3 cells of W₂C(010) on 2 of YNi₂(110), with [001] along [1-10], in 71.3 Å² and 132 atoms; the film is strained by +0.6% and −3.3% in the plane and +1.2% along its normal", "values": {"work_of_separation_J_per_m2": 4.71, "shortest_distance_across_A": 1.91, "contact_potential_eV": 0.69}, "standard_errors": {"work_of_separation_J_per_m2": 0.1, "contact_potential_eV": 0.14, "shortest_distance_across_A": 0.03}, "definitions": {"work_of_separation_J_per_m2": "The energy to part the interface into two relaxed slabs, with the film still strained.", "shortest_distance_across_A": "The shortest distance between an atom of the substrate and one of the film.", "contact_potential_eV": "The film's work function less the substrate's, on the bare faces that join.", "standard_errors": "Rough allowances for tied endings, a field in a slab, charge in r²SCAN's bands or a semimetal's gap on the k-mesh. They aren't statistical, and leave out the method's own error."}, "search": ["the learned potential PET-MAD, with D3's dispersion, relaxed 48 placings of 6 pairs of endings, and has a work of separation of 4.75 J/m² for this one", "YNi₂ ends, before relaxing and in one cell of its face, in Ni₂, Y₂Ni₂ at 1.3 Å, Ni₂ at 2.5 Å", "W₂C ends, before relaxing and in one cell of its face, in W₂C, W₂C at 1.6 Å"], "other_endings": ["in the same DFT with W₂C ending in W₂C, W₂C at 1.5 Å, which ranks 0.23 J/m² behind: contact potential +0.41 eV and work of separation 4.52 J/m² (its joined cell's furthest atom, of Ni, moved 2.29 Å; less sure, for a rearranged joined cell)", "in the same DFT with YNi₂ ending in Ni, Y₂Ni₂ at 1.3 Å, Ni₂ at 2.5 Å, which ranks 0.46 J/m² behind: contact potential +0.99 eV and work of separation 4.23 J/m² (its joined cell's furthest atom, of Ni, moved 1.45 Å; less sure, for a rearranged joined cell)", "another pair of endings ties with the first, in this ranking or in the potential's alone, so its values could have come first"], "bonding": "shortest distance across 1.91 Å (C–Ni, the film's atom first); contacts within 1.17 times their covalent radii and 0.7 Å of both atoms' shortest: C–Ni 5.6 per nm² at 1.91–1.92 Å, C–Y 2.8 per nm² at 2.47 Å, W–Ni 14.0 per nm² at 2.50–3.28 Å, W–Y 5.6 per nm² at 2.98–3.08 Å", "structure": {"cell_A": [[5.021, 0.0, 0.0], [0.0, 14.202, 0.0], [0.0, 0.0, 38.4]], "symbols": "Y Y Ni Ni Ni Ni Y Y Ni Ni Ni Ni Y Y Ni Ni Ni Ni Y Y Ni Ni Ni Ni Y Y Ni Ni Ni Ni Y Y Ni Ni Ni Ni Y Y Ni Ni Ni Ni Y Y Ni Ni Ni Ni Y Y Ni Ni Ni Ni Y Y Ni Ni Ni Ni C W W W W C C W W W W C C W W W W C C W W W W C C W W W W C C W W W W C C W W W W C C W W W W C C W W W W C C W W W W C C W W W W C C W W W W C", "substrate_atoms": 60, "positions_from_the_learned_potential_A": [[0.01, 2.0, 7.43], [2.52, 13.98, 7.44], [3.76, 4.43, 7.84], [1.25, 4.44, 7.84], [2.51, 2.56, 8.72], [5.02, 6.32, 8.72], [2.51, 5.34, 10.11], [0.0, 3.53, 10.11], [1.25, 0.89, 9.96], [3.77, 0.89, 9.96], [0.0, 6.24, 11.29], [2.51, 2.63, 11.29], [0.0, 1.78, 12.54], [2.51, 7.1, 12.54], [3.77, 4.44, 12.54], [1.26, 4.44, 12.54], [2.51, 2.69, 13.74], [0.0, 6.27, 13.86], [2.51, 5.46, 15.14], [5.02, 3.65, 14.92], [1.26, 0.89, 14.9], [3.77, 0.89, 14.88], [4.99, 6.18, 16.52], [2.54, 2.57, 16.14], [4.99, 1.86, 17.31], [2.56, 14.11, 17.32], [3.69, 4.25, 17.55], [1.36, 4.24, 17.26], [2.33, 2.16, 18.88], [0.3, 4.77, 19.14], [0.01, 9.1, 7.43], [2.52, 6.88, 7.44], [3.76, 11.53, 7.84], [1.25, 11.54, 7.84], [2.51, 9.66, 8.72], [5.02, 13.42, 8.72], [2.51, 12.45, 10.11], [0.0, 10.63, 10.11], [1.25, 7.99, 9.96], [3.77, 7.99, 9.96], [0.0, 13.34, 11.29], [2.51, 9.74, 11.29], [0.0, 8.88, 12.54], [2.51, 14.2, 12.54], [3.77, 11.54, 12.54], [1.26, 11.54, 12.54], [2.51, 9.7, 13.86], [0.0, 13.28, 13.73], [2.52, 12.33, 14.92], [5.02, 10.51, 15.14], [1.25, 7.99, 15.26], [3.76, 7.99, 15.25], [4.99, 13.4, 16.14], [2.54, 9.79, 16.5], [0.1, 9.2, 18.1], [2.42, 6.79, 18.09], [3.85, 11.71, 17.54], [1.16, 11.73, 17.25], [2.22, 11.23, 19.15], [0.2, 13.84, 18.89], [3.76, 8.0, 30.97], [2.11, 6.97, 30.67], [0.4, 9.02, 30.67], [4.6, 6.84, 29.29], [2.93, 9.14, 29.29], [1.25, 5.63, 29.29], [3.76, 5.63, 27.78], [0.42, 9.15, 27.75], [2.08, 6.84, 27.76], [2.93, 9.22, 26.23], [4.59, 6.77, 26.24], [1.25, 8.0, 26.2], [3.76, 7.99, 24.73], [2.08, 6.78, 24.69], [0.42, 9.21, 24.69], [4.59, 6.85, 23.16], [2.93, 9.14, 23.16], [1.26, 5.64, 23.15], [3.76, 5.62, 21.65], [0.43, 9.16, 21.59], [2.08, 6.83, 21.59], [2.9, 9.12, 20.21], [4.63, 6.88, 20.21], [1.26, 8.0, 19.92], [3.76, 12.73, 30.97], [2.11, 11.7, 30.67], [0.4, 13.75, 30.67], [4.6, 11.58, 29.29], [2.93, 13.88, 29.29], [1.25, 10.36, 29.29], [3.76, 10.36, 27.78], [0.42, 13.88, 27.75], [2.08, 11.58, 27.76], [2.93, 13.95, 26.23], [4.59, 11.51, 26.24], [1.25, 12.73, 26.2], [3.77, 12.73, 24.73], [2.09, 11.51, 24.7], [0.43, 13.95, 24.69], [4.59, 11.57, 23.18], [2.93, 13.87, 23.17], [1.25, 10.35, 23.15], [3.77, 10.37, 21.65], [0.44, 13.88, 21.62], [2.07, 11.58, 21.69], [2.95, 13.84, 20.24], [4.59, 11.6, 20.15], [1.28, 12.69, 19.97], [3.76, 3.26, 30.97], [2.11, 2.24, 30.67], [0.4, 4.28, 30.67], [4.6, 2.11, 29.29], [2.93, 4.41, 29.29], [1.25, 0.89, 29.29], [3.76, 0.9, 27.78], [0.42, 4.41, 27.75], [2.08, 2.11, 27.76], [2.93, 4.48, 26.23], [4.59, 2.04, 26.24], [1.25, 3.26, 26.2], [3.76, 3.26, 24.73], [2.08, 2.04, 24.69], [0.42, 4.49, 24.7], [4.6, 2.12, 23.17], [2.94, 4.42, 23.18], [1.25, 0.9, 23.13], [3.77, 0.9, 21.68], [0.43, 4.41, 21.68], [2.07, 2.11, 21.61], [2.94, 4.39, 20.15], [4.59, 2.15, 20.23], [1.22, 3.3, 19.96]], "relaxed_positions_A": [[0.01, 2.0, 7.43], [2.52, 13.98, 7.44], [3.76, 4.43, 7.84], [1.25, 4.44, 7.84], [2.51, 2.56, 8.72], [5.02, 6.32, 8.72], [2.51, 5.34, 10.11], [0.0, 3.53, 10.11], [1.25, 0.89, 9.96], [3.77, 0.89, 9.96], [0.0, 6.24, 11.29], [2.51, 2.63, 11.29], [0.0, 1.78, 12.54], [2.51, 7.1, 12.54], [3.77, 4.44, 12.54], [1.26, 4.44, 12.54], [2.51, 2.69, 13.76], [0.0, 6.3, 13.86], [2.51, 5.5, 15.16], [5.02, 3.66, 14.91], [1.26, 0.89, 14.94], [3.77, 0.89, 14.9], [4.99, 6.19, 16.47], [2.54, 2.61, 16.16], [4.98, 1.9, 17.32], [2.55, 14.08, 17.33], [3.7, 4.3, 17.54], [1.36, 4.27, 17.27], [2.26, 2.02, 19.0], [0.28, 4.73, 19.17], [0.01, 9.1, 7.43], [2.52, 6.88, 7.44], [3.76, 11.53, 7.84], [1.25, 11.54, 7.84], [2.51, 9.66, 8.72], [5.02, 13.42, 8.72], [2.51, 12.45, 10.11], [0.0, 10.63, 10.11], [1.25, 7.99, 9.96], [3.77, 7.99, 9.96], [0.0, 13.34, 11.29], [2.51, 9.74, 11.29], [0.0, 8.88, 12.54], [2.51, 14.2, 12.54], [3.77, 11.54, 12.54], [1.26, 11.54, 12.54], [2.51, 9.68, 13.86], [0.0, 13.29, 13.76], [2.51, 12.32, 14.91], [5.02, 10.47, 15.15], [1.26, 7.99, 15.26], [3.77, 7.99, 15.25], [4.99, 13.37, 16.16], [2.54, 9.79, 16.47], [0.12, 9.19, 18.12], [2.39, 6.8, 18.12], [3.84, 11.67, 17.54], [1.15, 11.71, 17.27], [2.23, 11.27, 19.17], [0.25, 13.97, 19.01], [3.76, 8.0, 31.01], [2.11, 6.97, 30.71], [0.4, 9.02, 30.71], [4.6, 6.84, 29.33], [2.93, 9.14, 29.33], [1.25, 5.63, 29.33], [3.76, 5.63, 27.82], [0.42, 9.15, 27.79], [2.08, 6.84, 27.8], [2.93, 9.22, 26.27], [4.6, 6.77, 26.27], [1.26, 8.0, 26.24], [3.77, 7.99, 24.76], [2.09, 6.79, 24.73], [0.42, 9.2, 24.73], [4.6, 6.85, 23.18], [2.93, 9.14, 23.18], [1.25, 5.64, 23.19], [3.74, 5.6, 21.67], [0.44, 9.18, 21.62], [2.07, 6.81, 21.62], [2.92, 9.12, 20.25], [4.62, 6.87, 20.25], [1.26, 7.99, 19.96], [3.76, 12.73, 31.01], [2.11, 11.7, 30.71], [0.4, 13.75, 30.71], [4.6, 11.58, 29.33], [2.93, 13.88, 29.33], [1.25, 10.36, 29.33], [3.76, 10.36, 27.82], [0.42, 13.88, 27.79], [2.08, 11.58, 27.8], [2.93, 13.95, 26.27], [4.6, 11.51, 26.27], [1.26, 12.73, 26.24], [3.77, 12.73, 24.77], [2.1, 11.5, 24.76], [0.41, 13.95, 24.76], [4.61, 11.58, 23.2], [2.92, 13.87, 23.19], [1.26, 10.35, 23.19], [3.79, 10.39, 21.67], [0.42, 13.88, 21.68], [2.11, 11.58, 21.72], [2.93, 13.86, 20.27], [4.6, 11.62, 20.15], [1.29, 12.71, 20.01], [3.76, 3.26, 31.01], [2.11, 2.24, 30.71], [0.4, 4.28, 30.71], [4.6, 2.11, 29.33], [2.93, 4.41, 29.33], [1.25, 0.89, 29.33], [3.76, 0.9, 27.82], [0.42, 4.41, 27.79], [2.08, 2.11, 27.8], [2.93, 4.48, 26.27], [4.6, 2.04, 26.27], [1.26, 3.26, 26.24], [3.77, 3.26, 24.77], [2.1, 2.04, 24.76], [0.41, 4.49, 24.76], [4.61, 2.12, 23.19], [2.92, 4.41, 23.2], [1.26, 0.89, 23.19], [3.77, 0.89, 21.72], [0.4, 4.41, 21.72], [2.09, 2.11, 21.68], [2.93, 4.37, 20.15], [4.6, 2.13, 20.27], [1.22, 3.28, 20.0]], "largest_force_eV_per_A": 0.071}, "notes_on_the_results": {"warnings": ["The joined cell has rearranged, moving an atom of Ni in YNi₂ by 1.6 Å, and another search could end elsewhere."]}, "run_times": ["structure search with the learned potential PET-MAD and D3 (132 atoms): 302 s on 16 vCPUs (AMD EPYC).", "r²SCAN+rVV10 relaxation of a slab in our DFT code, 7 runs (60 to 132 atoms): 68 to 925 s each on 16 vCPUs (AMD EPYC, Intel Xeon).", "r²SCAN+rVV10 single point of a slab in our DFT code, 7 runs (60 to 132 atoms): 21 to 370 s each on 16 vCPUs (AMD EPYC, Intel Xeon)."]}